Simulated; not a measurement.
{"formula": "VRuAs", "space_group": "F-43m", "property": "electronic permittivity and Born charges", "method": {"name": "HSE06 perturbation theory, with the ions held, on the structure from r²SCAN", "program": "dft", "known_error": "In our tests of HSE06 on 19 crystals without moments, the electronic permittivity was typically 2% from the measured one, and at worst 35% too low."}, "notes": ["The indices and the reflectance, at normal incidence, hold well below the gap and above the vibrations, and the polarisability is by Clausius and Mossotti's relation.", "The structure's stability wasn't tested in HSE06."], "caution": "Some of these results are doubtful; see the notes after them.", "structure": {"cell": {"a": 5.75}, "sites": [["V", "4a", 0, 0, 0], ["Ru", "4c", 0.25, 0.25, 0.25], ["As", "4b", 0.5, 0.5, 0.5]], "relaxed_in": "r²SCAN", "starting_structure": "a calculated one from the Open Quantum Materials Database"}, "values": {"electronic_permittivity": 21.1, "refractive_index": 4.59, "principal_refractive_indices": [4.595, 4.595, 4.595], "birefringence": 0.0, "reflectance_below_the_gap": 0.413, "electronic_polarisability_Å3_per_formula_unit": 9.87, "electronic_permittivity_tensor": [[21.1, 0, 0], [0, 21.1, 0], [0, 0, 21.1]], "born_charges_e": [{"site": "V", "mean": 5.02}, {"site": "Ru", "mean": -7.61}, {"site": "As", "mean": 2.59}]}, "ground_state": {"method": "r²SCAN", "program": "dft", "energy_above_hull_meV_per_atom": 0, "magnetic_order": "none"}, "notes_on_the_results": {"notes": ["Where the gap without exact exchange is narrow or closed, as it is here, HSE06's electronic permittivity can be far off.", "The remaining notes are on the crystal's structure and ground state.", "Learned potentials relaxed some other structures of this formula and put them higher, and DFT didn't calculate them, so one may still be lower.", "In r²SCAN, a gap as narrow as this crystal's is often half the real one, or less."]}, "run_times": {"this_property": ["HSE06 single point (3 atoms, 6×6×6 k-mesh): 10 s on 16 vCPUs (AMD EPYC).", "HSE06 DFPT permittivity and Born charges with their ground state (3 atoms, 6×6×6 k-mesh, 6×6×6 k-mesh for the field's response in a reduced basis, 10×10×10 k-mesh for the sum of the electric susceptibility, 3×3×3 k-mesh for the exact exchange in that response): 97 s on 16 vCPUs (AMD EPYC).", "Together these used 29 vCPU-minutes."]}}